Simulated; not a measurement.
{"formula": "Fe2PtAl3", "space_group": "P4/mmm", "property": "magnetic ground state among collinear orders", "method": {"name": "r²SCAN", "program": "dft", "known_error": "On metals of V to Ni other than oxides and halides in our tests, it told rightly whether a magnet has a net moment or is an antiferromagnet in 82 of 96, made strong magnets' net moments 14% too large on average, and gave moments to 13 of 22 that have no magnetic order. Its competing phases and elements may have used any of our builds. Put on one zero, their energies agreed within 0.13 meV per atom in nine of ten, but about one magnetic run in fifty ended in another state."}, "notes": ["The moments are spins alone, and a site's is that within a sphere whose radius is about 0.4 of its atom's shortest bond.", "The values with spin–orbit coupling rest on a further run, with no atom moved and the spins started along c. All the others leave it out.", "r²SCAN puts the magnetic metals Cr, Fe and Co too low in energy beside many of their compounds, so one that has been made can seem unstable, most of all where that element is among its competing phases.", "Plain r²SCAN's moments in the antiferromagnetic metals that we tested were about right where the measured ones are large, but 1 to 2 μB too high where those are about 2 μB or less. Plain r²SCAN also gives moments, small or large, to many metals that have no magnetic order."], "caution": "Some of these results are doubtful; see the notes after them.", "values": {"magnetic_order": "antiferromagnetic", "kind_of_order_is_decided_in_this_method": true, "net_moment_μB_per_formula_unit": 0.0, "site_moments_μB": {"Fe": [1.9, -1.9], "Pt": [0.09, -0.09]}, "with_spin_orbit": {"sizes_of_spin_moments_μB": {"Fe": 1.88}}, "without_it_on_the_same_k_points": {"sizes_of_spin_moments_μB": {"Fe": 1.88}}, "list_of_orders": [{"order": "the ground state's order (spins opposed in none of the Fe–Fe pairs at 2.72 Å, all at 2.99 Å and none at 5.97 Å)", "energy_meV_per_magnetic_atom": -88}, {"order": "spins opposed in none of the Fe–Fe pairs at 2.72 Å, all at 2.99 Å and 1/5 at 5.97 Å", "energy_meV_per_magnetic_atom": -59}, {"order": "spins opposed in none of the Fe–Fe pairs at 2.72 Å, half at 2.99 Å and 1/5 at 5.97 Å", "energy_meV_per_magnetic_atom": -50}, {"order": "spins opposed in all of the Fe–Fe pairs at 2.72 Å, all at 2.99 Å and 1/5 at 5.97 Å (1.5 μB on Fe)", "energy_meV_per_magnetic_atom": -49}, {"order": "parallel spins", "energy_meV_per_magnetic_atom": 0}]}, "structure": {"cell": {"a": 2.985, "c": 8.696}, "sites": [["Fe", "2g", 0, 0, 0.3435], ["Pt", "1a", 0, 0, 0], ["Al", "1d", 0.5, 0.5, 0.5], ["Al", "2h", 0.5, 0.5, 0.1838]], "relaxed_in": "r²SCAN", "starting_structure": "a calculated one from the Alexandria database"}, "ground_state": {"method": "r²SCAN", "program": "dft", "energy_above_hull_meV_per_atom": 132}, "notes_on_the_results": {"notes": ["By their coarse meshes of k-points, the list's energies can be several meV off.", "Spins are parallel out to 2.72 Å, and opposed in all of the Fe–Fe pairs at 2.99 Å and in all at 4.04 Å. The spins form alternating (110) layers, 2.1 Å apart.", "This is the lowest state found from 25 collinear starts. The list's distances and energies, per Fe, are from rougher runs with fewer k-points, on one structure close to the final one. With the two compared states relaxed and with the full k-points, this state lies 11.3 meV per Fe below parallel spins. The list leaves out further states, from +12.4 up."]}}